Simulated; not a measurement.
{"formula": "ZnSnF6", "space_group": "R-3", "property": "spin–orbit splittings at the band edges", "method": {"name": "r²SCAN with spin–orbit coupling", "program": "dft", "known_error": "In our tests on 11 semiconductors with no atom heavier than tellurium, r²SCAN's split-off energies were typically 5% under the measured ones (in Carrier and Wei, arXiv:cond-mat/0403409), while its gaps are usually too narrow, and its spin splittings have had only one test against measurement (Sakano et al., arXiv:1205.3005)."}, "notes": ["The bands, and so the gap, were made self-consistent with spin–orbit coupling, with no atom moved.", "The crystal has an inversion, which with time reversal keeps every level twofold, so no band's spins are split.", "The remaining notes are on the crystal's structure and ground state.", "The gap of a halide in r²SCAN is typically 25 to 35% too narrow, by our tests."], "values": {"r²SCAN_gap_without_the_coupling_eV": 4.65, "r²SCAN_gap_with_the_coupling_eV": 4.64, "valence_top_at": "Γ", "conduction_bottom_at": "Γ", "valence_spin_splitting_meV": 0, "valence_spin_splitting_coefficient_α_eV_Å": 0, "conduction_spin_splitting_meV": 0, "conduction_spin_splitting_coefficient_α_eV_Å": 0}, "structure": {"cell": {"a": 5.139, "c": 13.935}, "sites": [["Zn", "3a", 0, 0, 0], ["Sn", "3b", 0, 0, 0.5], ["F", "18f", 0.0038, 0.3733, 0.2488]], "relaxed_in": "r²SCAN", "starting_structure": "a calculated one from the Materials Project"}, "ground_state": {"method": "r²SCAN", "program": "dft", "energy_above_hull_meV_per_atom": 0, "magnetic_order": "none"}, "notes_on_the_results": {"notes": ["Without the coupling, neither edge is a threefold level that lies clear of the other bands, so no split-off energy is given."]}, "run_times": {"this_property": ["r²SCAN+SOC single point with band energies (8 atoms, 98 k-points, with a search for the band edges): 28 s on 16 vCPUs (Intel Xeon)."]}}